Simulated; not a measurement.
{"reaction": "SnH3(OtBu) → SnH3 + OtBu", "what": "Loss of OtBu from (tert-butoxo)trihydridotin as a radical, in the gas", "ligands": {"OtBu": "tert-butoxo"}, "about": "Each species is calculated as one uncharged molecule in vacuum, in its lowest form found, whatever its form in a real solid, liquid or vapour. Molecules are chosen to fill series, and some have never been made.", "series": ["Loss of OtBu from MH3(OtBu) as a radical, in the gas", "Loss of X from SnH3X as a radical, in the gas", "Loss of OtBu from Sn(OtBu)Z3 as a radical, in the gas"], "method": {"program": "The DFT code, in Gaussian basis sets, with all electrons and scalar relativity (X2C).", "structures": "Shapes, conformers and spins were searched with the learned potential OrbMol-v2. The lowest few of each spin were then relaxed in PBE0-D3(BJ), which also gave the harmonic vibrations. That used x2c-TZVPPall on C and H, and the energies' basis on other atoms.", "energies": "Single points on those structures, each with a search for lower electronic states, in x2c-TZVPPall (quadruple zeta from K on) with added diffuse functions, and with no counterpoise correction. Open shells are unrestricted, and so is a singlet where that lowers it. Each species has the spin that is lowest in ωB97M-V, which is the main method. ωB97M(2) is a double hybrid.", "CCSD(T)": "On restricted Hartree–Fock orbitals, in x2c-TZVPPall, plus MP2's change on going to x2c-QZVPPall with added diffuse functions. Hf to Hg instead have cc-pwCVTZ-PP and cc-pwCVQZ-PP, with core potentials. The valence is correlated, with any shells just under it, and the rest is frozen. It isn't extrapolated to a complete basis.", "thermal_terms": "An ideal gas at 1 bar, of rigid rotors with PBE0-D3(BJ)'s unscaled harmonic vibrations. The entropy of modes under about 100 cm⁻¹ is damped by Grimme's formula. Only one conformer counts, so entropies and free energies of floppy molecules are rough. All the methods share these terms, and the spin–orbit shift.", "charges_and_bond_orders": "Intrinsic charges and spin populations come from the DFT code's own form of intrinsic atomic orbitals, and bond orders are Wiberg–Mayer indices in similar orbitals.", "spin_orbit_coupling": "Its shift is that of self-consistent two-component PBE0, in a triple-zeta basis with spin–orbit core potentials on heavy atoms. A light degenerate radical has its first-order lowering instead, and a free F, Cl or Br atom has its hydride's shift plus that lowering (an atom's from the DFT code's built-in PBE atom)."}, "check_against_measurements": "This reaction counts as unchecked, as the check had too few cases like it. On 36 measured main-group bond enthalpies (nearly all to H, halogens or alkyls, and none of them to Ga or In), ωB97M-V is off by a mean of 10 kJ/mol (3.1%), and passes the marks that were set beforehand.", "check_of_the_search": "Of 139 random reactions that were searched again, with 2.5 times the effort and other random starts, 0 of 263 species and 2 of 32 saddles came out over 4 kJ/mol lower. The largest fall in a barrier was 41 kJ/mol (13%). The reaction enthalpies moved by a mean of 0.1 kJ/mol (0.04%). That leaves out 1 whose repeat hadn't ended.", "products_less_reactants": {"enthalpy_at_298_K_kJ_per_mol": {"ωB97M-V": 324.0, "PBE0-D3(BJ)": 308.8, "r²SCAN-D4": 303.3, "ωB97M(2)": 333.5, "CCSD(T)": 334.7}, "agreement": "The 5 values agree on its sign. They span 31 kJ/mol, or 10% of ωB97M-V's.", "its_parts_kJ_per_mol": {"ωB97M-V electronic energy": 336.4, "spin–orbit shift": -1.2, "PBE0-D3(BJ) zero-point energy": -14.8, "heating to 298 K": 3.5}, "PBE0-D3(BJ)_entropy_at_298_K_J_per_mol_K": 162, "ωB97M-V_Gibbs_energy_at_1_bar_kJ_per_mol": {"298 K": 276, "500 K": 241, "700 K": 208}, "D3(BJ)_dispersion's_part_of_PBE0's_value_kJ_per_mol": 11.6}, "the_broken_bond_in_PBE0-D3(BJ)": {"ligand": "OtBu", "distances_Å": {"Sn–O": 1.969}, "bond_order": 0.73, "relaxed_force_constant_N_per_m": 310, "ligand's_intrinsic_charge_e": -0.47, "ligand's_Bader_charge_e": -0.64, "electronic_energy_to_part_the_unrelaxed_fragments_kJ_per_mol": 327, "their_relaxation_afterwards_kJ_per_mol": {"the rest": -1, "the ligand": -5}}, "ceilings_on_the_rate": {"method": "A rough ceiling, as no path was searched: the equilibrium constant, times the rate at which the two products would rejoin if every collision of hard spheres 5 Å across did so, and at most kT/h. A barrier to rejoining, a change of spin or the need to line up makes the real rate lower, perhaps by powers of ten. It's the forward rate alone, in the high-pressure limit, so a small molecule at a reactor's pressure can be far slower, and a surface far faster. The rates aren't checked against measurements, and an error of 10 kJ/mol changes one 8-fold at 300 °C. The methods share their entropies, whose error can be tenfold too, and isn't in the spread.", "200 °C": {"log10_of_the_rate_per_s": {"ωB97M-V": -17.4, "PBE0-D3(BJ)": -15.7, "r²SCAN-D4": -15.1, "ωB97M(2)": -18.5, "CCSD(T)": -18.6}, "spread_across_methods_in_powers_of_ten": 3.5, "in_ωB97M-V": {"set_by": "the products' parting", "ΔH_kJ_per_mol": 323, "log10_of_the_prefactor_of_exp(−ΔH/RT)_per_s": 18.3}}, "300 °C": {"log10_of_the_rate_per_s": {"ωB97M-V": -11.2, "PBE0-D3(BJ)": -9.8, "r²SCAN-D4": -9.3, "ωB97M(2)": -12.0, "CCSD(T)": -12.1}, "spread_across_methods_in_powers_of_ten": 2.9, "in_ωB97M-V": {"set_by": "the products' parting", "ΔH_kJ_per_mol": 322, "log10_of_the_prefactor_of_exp(−ΔH/RT)_per_s": 18.2}}, "400 °C": {"log10_of_the_rate_per_s": {"ωB97M-V": -6.8, "PBE0-D3(BJ)": -5.6, "r²SCAN-D4": -5.2, "ωB97M(2)": -7.5, "CCSD(T)": -7.6}, "spread_across_methods_in_powers_of_ten": 2.4, "in_ωB97M-V": {"set_by": "the products' parting", "ΔH_kJ_per_mol": 321, "log10_of_the_prefactor_of_exp(−ΔH/RT)_per_s": 18.1}}}, "species": [{"species": "SnH3(OtBu)", "name": "(tert-butoxo)trihydridotin", "formula": "C4H12OSn", "spin": "singlet", "starts_relaxed": {"by the learned potential": 24, "by DFT, until clearly higher": 3}, "in_PBE0-D3(BJ)": {"bonds_to_the_centre": [{"ligand": "H", "count": 2, "distances_Å": {"Sn–H": 1.712}, "bond_order": 0.91, "relaxed_force_constant_N_per_m": 216, "ligand's_intrinsic_charge_e": -0.16}, {"ligand": "H", "count": 1, "distances_Å": {"Sn–H": 1.702}, "bond_order": 0.94, "relaxed_force_constant_N_per_m": 226, "ligand's_intrinsic_charge_e": -0.13}, {"ligand": "OtBu", "count": 1, "distances_Å": {"Sn–O": 1.969}, "bond_order": 0.73, "relaxed_force_constant_N_per_m": 310, "ligand's_intrinsic_charge_e": -0.47}], "angles_degrees": {"H–Sn–H": [111, 112, 113], "H–Sn–O": [102, 109, 110]}, "centre's_charge_e": {"intrinsic": 0.93, "Bader": 1.68}, "dipole_moment_D": 1.18, "highest_filled_level_eV": -7.39, "orbital_gap_eV": 6.99, "zero_point_energy_kJ_per_mol": 382.1, "entropy_at_298_K_J_per_mol_K": 400, "strongest_harmonic_infrared_bands_[cm⁻¹,km/mol]": [[692, 209], [704, 152], [1225, 139], [1932, 255], [1971, 134]], "atoms_Å": "Sn 0.000 0.000 0.000; H -0.951 1.300 -0.578; H -0.918 -1.149 0.856; H 0.901 -0.705 -1.271; C 3.056 1.739 2.394; C 2.002 1.841 1.302; C 2.674 1.979 -0.058; C 1.088 3.032 1.564; O 1.254 0.636 1.379; H 3.671 2.640 2.433; H 2.574 1.603 3.364; H 3.703 0.880 2.212; H 1.932 2.082 -0.857; H 3.311 2.864 -0.095; H 3.289 1.102 -0.268; H 0.318 3.110 0.793; H 1.652 3.968 1.570; H 0.596 2.918 2.531"}}, {"species": "SnH3", "name": "tin trihydride", "formula": "H3Sn", "spin": "doublet", "⟨S²⟩_in_ωB97M-V": 0.751, "starts_relaxed": {"by the learned potential": 16, "by DFT, until clearly higher": 3}, "in_PBE0-D3(BJ)": {"bonds_to_the_centre": [{"ligand": "H", "count": 3, "distances_Å": {"Sn–H": 1.716}, "bond_order": 0.96, "relaxed_force_constant_N_per_m": 209, "ligand's_intrinsic_charge_e": -0.13}], "angles_degrees": {"H–Sn–H": [110]}, "centre's_charge_e": {"intrinsic": 0.38, "Bader": 1.01}, "centre's_intrinsic_spin_population": 0.93, "dipole_moment_D": 0.27, "highest_filled_level_eV": -6.13, "orbital_gap_eV": 3.09, "zero_point_energy_kJ_per_mol": 46.1, "entropy_at_298_K_J_per_mol_K": 240, "strongest_harmonic_infrared_bands_[cm⁻¹,km/mol]": [[632, 93], [697, 132], [1870, 29], [1907, 440]], "atoms_Å": "Sn 0.000 0.000 0.000; H 1.246 -0.914 -0.747; H 0.474 1.646 0.113; H -0.314 -0.622 1.568"}}, {"species": "OtBu", "name": "tert-butoxyl radical", "formula": "C4H9O", "smiles": "CC(C)(C)[O]", "spin": "doublet", "⟨S²⟩_in_ωB97M-V": 0.754}], "run_times": ["search over shapes, conformers and spins, with the learned potential OrbMol-v2, 3 runs (4 to 18 atoms): 17 to 55 s each on 4 vCPUs (AMD EPYC, Intel Xeon).", "PBE0-D3(BJ) relaxations and vibrations, in the DFT code (18 atoms): 244 s on 8 vCPUs (AMD EPYC).", "single points in four functionals, with PBE0's charges and bond orders, in the DFT code (18 atoms): 149 s on 8 vCPUs (AMD EPYC).", "PBE0-D3(BJ) relaxations and vibrations, in the DFT code, 2 runs (4 to 14 atoms): 40 to 50 s each on 4 vCPUs (AMD EPYC).", "single points in four functionals, with PBE0's charges and bond orders, in the DFT code, 2 runs (4 to 14 atoms): 15 to 85 s each on 4 vCPUs (AMD EPYC).", "PBE0 single points without and with spin–orbit coupling, in the DFT code, 3 runs (4 to 18 atoms): 5 to 50 s each on 4 vCPUs (AMD EPYC).", "CCSD(T) in a triple-zeta basis, and MP2 in a quadruple-zeta one, in the DFT code, 2 runs (14 to 18 atoms): 158 to 238 s each on 16 vCPUs (AMD EPYC).", "CCSD(T) in a triple-zeta basis, and MP2 in a quadruple-zeta one, in the DFT code (4 atoms): 10 s on 4 vCPUs (AMD EPYC).", "PBE0-D3(BJ) single points of the two unrelaxed fragments, in the DFT code (14 atoms): 16 s on 4 vCPUs (AMD EPYC)."]}